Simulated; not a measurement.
{"step": "CH3CH* + O* → CH2CH* + OH*", "face": "Co(0001)", "about": "Part of a network of reactions for the thermal atomic layer deposition of Co on itself. The slab was cut from the crystal at rev-vdW-DF2's lattice (a = 2.478, c = 4.003 Å), and is 6.0 Å thick, with its lowest 50% of atoms held. It's a magnet in rev-vdW-DF2, with up to 1.7 μB on an atom, and the learned potentials that proposed its structures take no spin. In rev-vdW-DF2's tests of this slab with Cl, CO and an adatom, a finer k-mesh than the energies' moved an energy of adsorption by up to 0.02 eV (1.2%), a wider cell (where the site was the same) by 0.01 eV (0.7%), and more held layers by 0.02 eV (0.9%), where the percentages are of those energies' mean size. r²SCAN+rVV10 makes the clean slab a stronger magnet than rev-vdW-DF2 does (1.80 μB an atom against 1.67), and can stand apart on it: counted from CH₄ and H₂, it puts a C atom 0.67 eV higher, against at most 0.13 on the pure metals without spin.", "method": "Plane-wave PAW DFT in our DFT code. rev-vdW-DF2 made the structures and vibrations, from starts that learned potentials proposed, and r²SCAN+rVV10, optB88-vdW and RPBE are single points on those structures. optB88-vdW is close kin to rev-vdW-DF2, so their agreement shows little, and RPBE has no dispersion, so it binds large fragments too weakly. A star marks what is adsorbed. Each fragment is alone in its cell on a clean face, where a film that grows is crowded and rough. Energies are electronic, with no zero-point energy unless they say so. The slab is Co64, with its lowest 32 atoms held, in a cell of 0.85 nm² by 22.5 Å, with a dipole correction. Its k-mesh is 2×2 shifted for structures and 3×3 shifted for energies, which are extrapolated from a Gaussian smearing of 0.2 eV. Each energy had a search for lower electronic states. rev-vdW-DF2's also tested for a magnet, and the other methods have spin only where it found one. Wavenumbers are with the slab held still, so by the reduced mass the stretch of a bond to one of its atoms is too low, by up to about half where that atom is much the lighter. Reactants and products are each at their lowest found, and apart, from runs that aren't among those timed here. Atoms count as bonded within 1.22 times the sum of their covalent radii plus 0.1 Å, and hollows of different stacking aren't told apart.", "search": "The learned potential PET-MAD began 36 scans and 80 guesses with the bonds half made, and refined the lowest, which it also tried at 24 other places. Another learned potential climbed from 32 copies of the lowest tops. DFT tried 2 of the lowest paths, and a lower one may exist. Moves between sites and conformers are taken to be faster than the step. One calculator jumped between all these structures, which is the likely cause of any warning on its trajectory's energy.", "known_errors": ["Against 15 barriers of small molecules on Ru, Rh, Ir and NiAl, derived from measurements (three are those of functionals that match molecular beams, one of them RPBE), the mean absolute error was 0.41 eV (46% of the mean size) in rev-vdW-DF2, 0.50 (55%) in r²SCAN+rVV10, 0.35 (39%) in optB88-vdW and 0.16 (18%) in RPBE. On average rev-vdW-DF2 put the 7 from the gas 0.56 eV (77%) too low, the 5 splittings on the surface 0.29 eV (31%) too low and the 3 recombinations 0.28 eV (22%) too high. In rev-vdW-DF2, 29 differences between them of over 0.2 eV (0.87 on average) were 58% off, and 86% had the right sign. So rev-vdW-DF2 missed our pass mark (0.2 eV and 25%, with differences under 50% off and 85% right in sign). RPBE met it. Trends between faces are barely tested. No measured case had a halogen, a precursor or a large ligand, or was on Mo or a silicide.", "A random 162 steps were searched again on PET-MAD alone, about three times as hard and from another seed. In rev-vdW-DF2 its top was over 0.1 eV lower (about 14% of a typical barrier) in 24, and that much higher in 11. Only 10 of the lower ones were converged saddles that lead to the products, and those were at most 0.5 eV lower.", "As a test of the program alone, VASP made r²SCAN+rVV10 single points on the same structures for 1099 steps of smaller fragments without spin. Its barriers differed from our DFT code's by a mean 0.004 eV (0.6% of their mean size), and by at most 0.03."], "outcome": "The top is a saddle that was converged on DFT's forces, with a negative curvature along its mode. DFT relaxations from its two sides gave the structures before and after it. Those could stop at 0.05 eV/Å, so either may be a shelf and no true minimum.", "top_above_the_reactants_eV": {"rev-vdW-DF2": 1.19, "r²SCAN+rVV10": 1.13, "optB88-vdW": 1.28, "RPBE": 1.4, "range": "0.27 eV, 22% of their mean size (0.15 eV without RPBE)"}, "reaction_energy_eV": {"rev-vdW-DF2": 0.18, "r²SCAN+rVV10": -0.12, "optB88-vdW": 0.21, "RPBE": 0.32, "range": "0.44 eV, 212% of their mean size (0.33 eV without RPBE)", "signs": "differ"}, "rates": {"about": "By transition-state theory, at kT/h over the highest in free energy of the top and the two sides, with no tunnelling, diffusion or count of equivalent paths. Where two fragments meet, a constant is per site, and is to be multiplied by both coverages. The adsorbate's atoms vibrate harmonically on a rigid slab, with imaginary modes and those under 50 cm⁻¹ raised to that, which understates the entropy of what is loosely bound.", "°C": [200, 300, 400], "forward": {"rev-vdW-DF2_zero_point_change_to_the_top_eV": -0.16, "rev-vdW-DF2_prefactor_over_the_top_at_300_°C_per_s": "2.3e+12", "log10_rate_constant_per_s": {"rev-vdW-DF2": [1.3, 3.3, 4.7], "r²SCAN+rVV10": [2.1, 3.9, 5.2], "optB88-vdW": [0.4, 2.5, 4.0], "RPBE": [-0.8, 1.5, 3.1], "range": [2.9, 2.4, 2.1], "range_without_RPBE": [1.7, 1.4, 1.2]}}, "backward": {"rev-vdW-DF2_zero_point_change_to_the_top_eV": -0.15, "rev-vdW-DF2_prefactor_over_the_top_at_300_°C_per_s": "3.6e+12", "log10_rate_constant_per_s": {"rev-vdW-DF2": [3.3, 4.9, 6.1], "r²SCAN+rVV10": [0.9, 2.9, 4.4], "optB88-vdW": [2.7, 4.4, 5.7], "RPBE": [2.6, 4.3, 5.6], "range": [2.4, 2.0, 1.7], "range_without_RPBE": [2.4, 2.0, 1.7]}}}, "in_rev-vdW-DF2": {"apart": {"CH3CH*": "C to 3 Co; H to 1 Co", "O*": "O to 3 Co", "CH2CH*": "C to 3 Co; H to 1 Co; C to 1 Co", "OH*": "O to 3 Co"}, "along_the_path": {"before": {"eV_against_the_top_on_the_structures_mesh": -1.11, "parting_C3–H6_Å": 1.1, "forming_H6–O7_Å": 2.58, "bonded": "C to 3 Co; H to 1 Co; O to 3 Co"}, "top": {"eV_against_the_top_on_the_structures_mesh": 0.0, "parting_C3–H6_Å": 1.47, "forming_H6–O7_Å": 1.26, "bonded": "C to 3 Co; H to 1 Co; C to 1 Co; O to 3 Co"}, "after": {"eV_against_the_top_on_the_structures_mesh": -0.8, "parting_C3–H6_Å": 3.29, "forming_H6–O7_Å": 0.97, "bonded": "C to 3 Co; H to 1 Co; C to 1 Co; O to 3 Co"}}, "at_the_top": {"bonds_to_the_slab_Å": {"C1–Co(s)": [1.93, 1.95, 1.96], "H2–Co(s)": [1.75], "C3–Co(s)": [2.21], "O7–Co(s)": [1.9, 1.94, 2.06]}, "own_bonds_Å": {"C1–H2": 1.17, "C1–C3": 1.46, "C3–H4": 1.1, "C3–H5": 1.1, "H6–O7": 1.26}, "bader_charge_e": -1.22, "bader_charges_e": {"C1": -0.47, "H2": 0.01, "C3": -0.23, "H4": 0.04, "H5": 0.07, "H6": 0.4, "O7": -1.03}, "work_function_eV": {"clean": 5.21, "with_it": 4.77}, "d_band_centre_of_the_bonded_atoms_when_clean_eV": -1.39, "moment_of_the_cell_μB": {"clean": 106.89, "with_it": 105.38}, "largest_move_of_a_slab_atom_Å": 0.15, "wavenumbers_cm-1": "1558i 165 188 299 320 333 413 463 503 587 628 813 965 1089 1143 1206 1270 1399 2254 2941 3019", "structure_Å": "C1 0.00 0.00 1.36; H2 -0.04 1.11 1.75; C3 0.74 -0.87 2.26; H4 1.45 -0.38 2.95; H5 0.10 -1.60 2.79; H6 1.25 -2.14 1.72; O7 1.33 -3.33 1.33; Co(s) -1.22 -0.72 0.05; Co(s) 1.34 -0.74 0.14; Co(s) 0.08 1.44 0.03; Co(s) 1.32 -4.99 0.12; Co(s) -0.01 -2.94 -0.01; Co(s) 2.63 -2.89 0.01"}}, "run_times": ["a search for a fragment's poses with the learned potential PET-MAD (70 atoms): 196 s on 16 vCPUs (AMD EPYC).", "a search for a step's saddles with the learned potential PET-MAD (71 atoms): 6,901 s on 16 vCPUs (Intel Xeon).", "rev-vdW-DF2 search for a saddle and its ends in our DFT code, with the learned potential PET-MAD choosing the steps, 2 runs (71 atoms): 986 to 1,708 s each on 16 vCPUs (Intel Xeon).", "rev-vdW-DF2 relaxation of a slab in our DFT code (64 atoms): 82 s on 16 vCPUs (Intel Xeon).", "rev-vdW-DF2 single point on a slab in our DFT code, with a search for lower electronic states, 3 runs (64 to 71 atoms): 138 to 351 s each on 16 vCPUs (Intel Xeon).", "r²SCAN+rVV10 single point on a slab in our DFT code, with a search for lower electronic states, 2 runs (64 to 71 atoms): 241 to 327 s each on 16 vCPUs (AMD EPYC, Intel Xeon).", "optB88-vdW single point on a slab in our DFT code, with a search for lower electronic states, 2 runs (64 to 71 atoms): 242 to 277 s each on 16 vCPUs (Intel Xeon).", "RPBE single point on a slab in our DFT code, with a search for lower electronic states, 2 runs (64 to 71 atoms): 124 to 184 s each on 16 vCPUs (AMD EPYC).", "searches for saddles and their ends with a learned potential, and not DFT (71 atoms): 10 s on one shared H100.", "rev-vdW-DF2 force constants of an adsorbate by finite differences in our DFT code, 2 runs (71 atoms): 374 to 658 s each on 16 vCPUs (AMD EPYC, Intel Xeon)."]}